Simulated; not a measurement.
{"formula": "Na2Li2PtO4", "space_group": "C2/m", "property": "band gap", "method": {"name": "HSE06, without phonons or spin–orbit coupling, but for the values that name the coupling", "program": "dft", "known_error": "We have no test on such crystals, and in our tests on nine compounds of Pd, Pt or Ir without moments, none an oxide, fluoride or chloride, HSE06 missed the measured gap by 0.3 eV on average, either way."}, "notes": ["If this gap lies between the filled and the empty d levels of Pt, excitations within that shell can absorb light far below it.", "HSE06's band edges were sought on its k-mesh, at points where the ground state's bands lie at or near their edges, and where its own levels pointed to a narrower gap. So a place that symmetry doesn't fix is usually taken from those bands, and is only rough.", "The change that spin–orbit coupling makes to the gap is from HSE06 made self-consistent with it.", "Coordinates of k are in the reciprocal axes of the conventional cell."], "values": {"band_gap_eV": 3.11, "gap_type": "indirect", "valence_top_at": "zone-boundary point k = (1, 0, 0)", "conduction_bottom_at": "near k = (0.58, 0.31, −0.5)", "least_direct_gap_eV": 3.2, "least_direct_gap_at": "zone-boundary point k = (1, 0, 0)", "band_gap_with_spin_orbit_eV": 3.13, "least_direct_gap_with_spin_orbit_eV": 3.18}, "structure": {"cell": {"a": 11.558, "b": 3.159, "c": 5.927, "beta": 117.53}, "sites": [["Na", "4i", 0.152, 0, 0.534], ["Li", "4i", 0.3237, 0, 0.022], ["Pt", "2a", 0, 0, 0], ["O", "4i", 0.2024, 0, 0.1681], ["O", "4i", 0.4949, 0, 0.7728]], "relaxed_in": "r²SCAN", "starting_structure": "a calculated one from the Alexandria database"}, "ground_state": {"method": "r²SCAN", "program": "dft", "energy_above_hull_meV_per_atom": 64, "band_gap_eV": 1.75, "band_gap_with_spin_orbit_eV": 1.75, "magnetic_order": "none"}, "run_times": {"this_property": ["HSE06 single point with band energies, 2 runs (9 atoms): 13 s (108 k-points, bands at 7 k-points) and 13 s (48 k-points, bands at 1 k-point) on 16 vCPUs (Intel Xeon).", "HSE06+SOC single point with band energies (9 atoms, 48 k-points, bands at 1 k-point): 38 s on 16 vCPUs (Intel Xeon).", "Together these used 17 vCPU-minutes."]}}